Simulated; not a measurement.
{"formula": "Sr2PtAu3Ge4", "space_group": "P-4m2", "property": "orbital make-up of the electronic states", "method": {"name": "r²SCAN, with Löwdin's projections of the states", "program": "our DFT code", "known_error": "In our tests on 61 crystals, our DFT code and VASP agreed within 0.05 eV on a centre and 1 point on a share nine times in ten, but another choice of orbitals often changes a share by 10 to 60% of itself, and typically moves a centre by 0.1 eV, or by 0.3 for an early metal's d and 0.7 for a metal's p."}, "notes": ["Our DFT code projects the states on free atoms' orbitals, made orthogonal by Löwdin's method, and our own script averages over energy, so counts and shares are approximate.", "A shell's centre is the mean energy of the middle 80% of its filled states, over all its element's atoms, and its marks are the means around their 10% and 90% points. Its count includes its share of the bonds, so a formally empty shell has one too.", "Energies are from the Fermi level, and states are counted down to −12 eV, or −17 for Ge 4s and Ge 4p. A shell may have gaps between its marks, so its centre is a mean and needn't be a level. Weight in a distant band can pull a mark far out, and the centre too.", "Densities of states are of both spins, and are converged to about 5%, except beside narrow peaks and in dips. Those at the Fermi level are averaged over about 0.1 eV, so beside a steep edge they take in its tail.", "The rest of the states lies in shells that aren't named, such as most elements' outer s, or in no orbital, as between the atoms. Most metals' empty p shells aren't projected on, so their neighbours' counts and shares take in part of that weight.", "The empty d shell of Sr is projected on for the shares, and not for the counts.", "The d shell of Sr is wide enough to take in part of the neighbours' states, so its weight at the Fermi level can be too high.", "These states are calculated without spin–orbit coupling, which would split Au 5d and Pt 5d."], "structure": {"cell": {"a": 4.5, "c": 10.427}, "sites": [["Sr", "2g", 0, 0.5, 0.247], ["Pt", "1a", 0, 0, 0], ["Au", "1b", 0.5, 0.5, 0], ["Au", "2g", 0, 0.5, 0.6329], ["Ge", "1c", 0.5, 0.5, 0.5], ["Ge", "1d", 0, 0, 0.5], ["Ge", "2g", 0, 0.5, 0.8789]], "relaxed_in": "r²SCAN", "starting_structure": "a calculated one from the Alexandria database"}, "values": {"filled_shells": {"Pt 5d": {"electrons_per_atom": 9.1, "centre_eV": -3.32, "lower_mark_eV": -5.1, "upper_mark_eV": -1.4}, "Au 5d": {"electrons_per_atom": 9.6, "centre_eV": -5.3, "lower_mark_eV": -6.4, "upper_mark_eV": -3.5}, "Ge 4s": {"electrons_per_atom": 1.7, "centre_eV": -8.64, "lower_mark_eV": -10.8, "upper_mark_eV": -2.3}, "Ge 4p": {"electrons_per_atom": 3.1, "centre_eV": -3.4, "lower_mark_eV": -6.6, "upper_mark_eV": -0.5}}, "states_at_the_fermi_level_per_eV_per_atom": 0.45, "mean_states_per_eV_per_atom_in_ranges_from_the_fermi_level": {"−1.5 to 0 eV": 0.47, "−0.3 to 0 eV": 0.46, "0 to 0.3 eV": 0.38, "0 to 1.5 eV": 0.33}, "shares_at_the_fermi_level_percent": {"Ge 4p": 45, "Sr 4d": 18, "Pt 5d": 10, "Au 5d": 9, "Ge 4s": 7, "the rest": 10}, "states_at_the_fermi_level_per_eV_per_atom_of_its_element": {"Sr 4d": 0.41, "Pt 5d": 0.45, "Au 5d": 0.14, "Ge 4s": 0.081, "Ge 4p": 0.51}}, "ground_state": {"method": "r²SCAN", "program": "our DFT code", "energy_above_hull_meV_per_atom": 36, "magnetic_order": "none"}, "notes_on_the_results": {"notes": ["Within 1.5 eV of the Fermi level the density of states, per eV and atom and averaged over about 0.1 eV, is highest (0.59) at −1.45 eV. Within 1.5 eV of the Fermi level it is lowest (0.26) at +0.85 eV."]}, "run_times": {"this_property": ["Our DFT code, r²SCAN single point with density of states, 2 runs (10 atoms, 256 k-points, 1,575-point k-mesh for the density of states): 33 to 39 s each on 16 vCPUs (AMD EPYC).", "Of these, the runs added for the analysis of the shells (methods run: r²SCAN) used 8.8 vCPU-minutes.", "Of these, the runs added for the analysis of the Fermi level (methods run: r²SCAN) used 10 vCPU-minutes.", "A calculation may also rest on runs that weren't added for it."]}}